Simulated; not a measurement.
{"property": "XPS core-level shifts at a defect", "host": "wurtzite ZnO", "formula": "ZnO", "space_group": "P6_3mc", "defect": "S on a site of O next to an interstitial H", "symbol": "S_O–H_i(+1)", "charge": 1, "series": ["Core-level shifts of S in wurtzite ZnO", "Core-level shifts of the host's atoms around a guest on a site of O next to an interstitial H in wurtzite ZnO"], "method": "Every value is calculated by DFT, and not measured, in the plane-wave PAW program VASP 6.6.1. The cell has 140 sites, on a lattice from r²SCAN in our DFT code, with one mean-value k-point, a cutoff of 410 eV, a finer grid for the density than usual and the PAW files H, O, S_GW and Zn. The start is the lowest state of this charge in an earlier search of many sites, shapes and spins, in r²SCAN and HSE06. Its relaxation is in the meta-GGA r²SCAN, as a closed shell. That state's bonds, charges and core levels are used to choose at most three atoms, within 5.5 Å of the defect. On that structure, r²SCAN, the screened hybrid HSE06 and the GGA PBEsol give each one's binding energy as the difference of two total energies (ΔSCF), without and with a whole core hole. Its electron leaves the cell, the valence electrons relax, and the atoms and the other core electrons are held. The hole has no spin, and there is no spin–orbit coupling. Such an energy holds a constant of the PAW file, so only its shift is given, from a reference in the same supercell. Our own code aligns each cell with the perfect one by its far atoms' core levels, and takes out the potential of a charged defect's images, as Kumagai and Oba's point charges (Phys. Rev. B 89, 195205) in the crystal's calculated static permittivity. Bader charges are from critic2, with the smooth valence density summed in the whole density's basins, so they can differ from all-electron ones. The warm-ups start from neutral atoms' density, which in a charged cell draws a harmless warning from VASP's mixer (BRMIX).", "definitions": "A positive shift is to a higher binding energy. It's that between two peaks of one sample, with one Fermi level, in the limit of few defects. A defect that moves the Fermi level also moves all the peaks together, which isn't counted. A charged defect's own potential is counted, with no screening by free carriers or by a nearby defect of the other sign. The initial-state part is from the Kohn–Sham core level in the ground state, and the screening part is the rest, which is negative where the electrons screen the hole better than at the reference. The final state is the one that an SCF with a closed shell reached, and there are no satellites, widths or intensities. Few atoms lie beside a dilute defect, so a shift doesn't show that its peak could be seen. A small v is a vacancy.", "lab_check": "This method missed its lab check, whose mark was a mean miss of 25%. On 36 shifts of a host's atom with one or two known bonds changed, r²SCAN's mean miss was 0.63 eV, or 56% of the measured shifts' mean size (59% in HSE06 and 52% in PBEsol). Of the 34 that were measured at 0.3 eV or more, it gave 33 the right sign and 1 almost no shift, but it gave the smaller shift of Si–H in silicon the wrong sign. All are lines of O, C, Si, Ge or As, so no metal's line was checked, and none was measured at a lone defect in a bulk crystal. They are of the same bond at a surface, at an interface or in a film, where its strain, screening and charge differ. Our shift was too large in 13 of the 14 where our defect was charged (mostly O–H), and too small in 15 of the 22 where it was neutral. On 6 shifts between two forms of a guest, mostly in heavily doped or implanted samples, r²SCAN's mean miss was 2.55 eV (89%), with every sign right. Most of that miss is from two shifts in SiO₂ between forms of opposite charge, which it made about 2.5 times too large.", "known_error": "In our tests in r²SCAN, a cell about twice as large moved 35 shifts at 16 charged defects by a mean 0.02 eV (1.5% of their mean size) and at most 0.08, and 12 shifts at 6 neutral ones by a mean 0.04 eV (6%) and at most 0.15, at a deep defect in silicon. A cutoff of 600 eV with harder PAW files for the light elements moved 20 shifts by a mean 0.01 eV (0.7%). Like atoms' core levels in the perfect cells differ by up to 0.04 eV, and mostly by under 0.01, so a shift of under 0.1 eV means little. Searching 61 defects again, with three times the random moves, found a lower state at 7 of their 183 stable charges (4%).", "notes": ["H has no core level.", "In our tests on a few gas molecules, the frozen core of this PAW file for S made S 2p shifts about 6% larger than all-electron ΔSCF's in PySCF."], "lines": [{"line": "S 2p", "atom": "S2", "which": "the defect's own S", "neighbours_in_r²SCAN": "4 Zn at 2.22 to 2.31 Å", "Bader_charge_in_r²SCAN_e": -0.98, "against": "the line of S_O(0) in the same crystal", "shift_eV": {"r²SCAN": 0.7, "HSE06": 0.73, "PBEsol": 0.67}, "agreement_between_methods": "The three methods agree on the sign. They span 0.06 eV, or 9% of their mean size.", "parts_in_r²SCAN_eV": {"initial_state": 0.73, "screening": -0.03}, "alignment_and_images_included_in_r²SCAN_eV": 0.37, "reference_sites_in_r²SCAN": [{"neighbours": "4 Zn at 2.24 to 2.25 Å", "Bader_charge_e": -0.98}]}, {"line": "Zn 2p", "atom": "Zn4", "which": "the Zn whose bonds the defect changes most, or one of several such, which is on or near a site of its own, 2.2 Å from the nearest part of the defect", "neighbours_in_r²SCAN": "3 O at 1.88 to 2.39 Å, 1 S at 2.22 Å and 2 Zn at 2.71 to 2.72 Å", "Bader_charge_in_r²SCAN_e": 1.13, "against": "the line of Zn in the perfect crystal", "shift_eV": {"r²SCAN": 1.34, "HSE06": 1.35, "PBEsol": 1.28}, "agreement_between_methods": "The three methods agree on the sign. They span 0.07 eV, or 5% of their mean size.", "parts_in_r²SCAN_eV": {"initial_state": 1.9, "screening": -0.56}, "alignment_and_images_included_in_r²SCAN_eV": 0.45, "reference_sites_in_r²SCAN": [{"neighbours": "4 O at 1.97 to 1.98 Å", "Bader_charge_e": 1.27}]}, {"line": "O 1s", "atom": "O3", "which": "an O that is bonded to H, and is on or near a site of its own, 1.0 Å from the nearest part of the defect", "neighbours_in_r²SCAN": "1 H at 0.98 Å and 3 Zn at 2.03 to 2.07 Å", "Bader_charge_in_r²SCAN_e": -1.3, "against": "the line of O in the perfect crystal", "shift_eV": {"r²SCAN": 2.1, "HSE06": 2.18, "PBEsol": 1.88}, "agreement_between_methods": "The three methods agree on the sign. They span 0.30 eV, or 15% of their mean size.", "parts_in_r²SCAN_eV": {"initial_state": 1.52, "screening": 0.58}, "alignment_and_images_included_in_r²SCAN_eV": 0.45, "reference_sites_in_r²SCAN": [{"neighbours": "4 Zn at 1.97 to 1.98 Å", "Bader_charge_e": -1.27}]}], "structure_in_r²SCAN": {"shape": "One H lies between the sites, with 1 O at 0.98 Å. One S lies on a 4-fold site of O, with 4 Zn at 2.22 to 2.31 Å and 1 H at 2.29 Å. Those two atoms are 2.29 Å apart. Of the host's other atoms, these have drawn apart: Zn–O from 1.98 to 3.03 Å.", "largest_force_eV_per_Å": 0.02, "triplet_above_the_closed_shell_at_this_structure_and_k_point_eV": 2.08, "nearest_and_most_shifted_atoms": {"columns": "atom, x, y and z (Å from the defect's middle), Bader charge (e), and initial-state shift (eV; O 1s, S 2p and Zn 2p) from its own site in the perfect crystal, or for one of the defect's own atoms from its reference", "rows": ["H1 -0.645 -0.373 0.872 +0.59 –", "S2 0.645 0.373 -0.872 -0.98 +0.73", "O3 -0.861 -0.506 1.815 -1.30 +1.52", "Zn4 -1.251 -0.736 -1.177 +1.13 +1.90", "Zn5 2.531 -0.696 -0.261 +1.20 +0.88", "Zn6 0.679 2.541 -0.247 +1.20 +0.89", "Zn7 0.877 0.499 2.335 +1.28 +0.67", "Zn8 0.708 0.405 -3.184 +1.20 +0.94", "Zn9 -2.597 0.447 2.281 +1.28 +0.57", "Zn10 -0.907 -2.488 2.269 +1.28 +0.58", "O11 -2.711 0.445 -1.113 -1.26 +0.58", "O12 -0.969 -2.592 -1.125 -1.26 +0.59", "O13 2.381 -0.568 1.694 -1.27 +0.38", "O14 0.712 2.341 1.708 -1.27 +0.37", "O15 -0.998 -0.584 -3.554 -1.29 +0.64", "O16 -2.514 2.263 1.588 -1.27 +0.41", "Zn17 -0.921 -2.567 -3.156 +1.26 +0.62"]}, "references": {"S_O(0)": "One S lies on a 4-fold site of O, with 4 Zn at 2.24 to 2.25 Å."}, "primitive_cell_Å": ["3.2354 0.0000 0.0000", "-1.6177 2.8020 0.0000", "0.0000 0.0000 5.2115"], "supercell_matrix": [[2, 4, -1], [1, -3, -1], [-4, -3, -1]], "nearest_image_Å": 12.4}, "run_times": ["r²SCAN relaxation in VASP, with core levels and a triplet's single point, 2 runs (140 to 141 atoms): 583 to 874 s each on 16 vCPUs (AMD EPYC).", "r²SCAN relaxation of the perfect cell in VASP, with core levels (140 atoms): 606 s on 16 vCPUs (AMD EPYC).", "r²SCAN single point in VASP, and its Bader charges in critic2, 3 runs (140 to 141 atoms): 525 to 696 s each on 16 vCPUs (AMD EPYC).", "r²SCAN single points without a core hole and with each, in VASP, from a semilocal warm-up, 4 runs (140 to 141 atoms): 648 to 1,815 s each on 16 vCPUs (AMD EPYC).", "HSE06 single point without a core hole, in VASP, from a semilocal warm-up, 3 runs (140 to 141 atoms): 999 to 1,536 s each on 16 vCPUs (Intel Xeon).", "HSE06 single point with a core hole, in VASP, from a semilocal warm-up, 6 runs (140 to 141 atoms): 1,057 to 1,996 s each on 16 vCPUs (AMD EPYC, Intel Xeon).", "PBEsol single points without a core hole and with each, in VASP, from a semilocal warm-up, 4 runs (140 to 141 atoms): 512 to 774 s each on 16 vCPUs (AMD EPYC).", "PBEsol single point without a core hole, in VASP, from a semilocal warm-up (140 atoms): 241 s on 16 vCPUs (AMD EPYC)."]}